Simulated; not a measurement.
{"formula": "Zr2Ru6B", "space_group": "Fm-3m", "property": "Mössbauer parameters", "of": {"nucleus": "99Ru"}, "method": {"name": "r²SCAN", "program": "dft", "known_error": "In our tests its isomer shifts missed 11 measured ones by 0.06 mm/s on average, of a range of 1.9."}, "notes": ["The parameters are for atoms at rest. Velocities are for the γ ray of 89.4 keV. The coupling is eQVzz, for the excited level's tabulated quadrupole moment Q of +231 mb (Stone, IAEA, INDC(NDS)-0833, 2021).", "The isomer shift is against Ru metal, from the density at the nucleus by a straight line that is fitted to the measured shifts of 11 sites. Four of those are complex ions, which we calculated in salts of our own choice. We haven't compared this nucleus's calculated couplings with measured ones."], "structure": {"cell": {"a": 8.024}, "sites": [["Zr", "8c", 0.25, 0.25, 0.25], ["Ru", "24e", 0.2615, 0, 0], ["B", "4a", 0, 0, 0]], "relaxed_in": "r²SCAN", "starting_structure": "a calculated one from the Alexandria database"}, "values": {"sites": {"Ru": {"isomer_shift_mm_per_s": -0.04, "quadrupole_coupling_mm_per_s": -0.56, "Vzz_1e21_V_per_m2": -7.24, "asymmetry": 0, "Vzz_axis": "along ⟨100⟩ (towards a neighbouring B)"}}}, "ground_state": {"method": "r²SCAN", "program": "dft", "energy_above_hull_meV_per_atom": 66, "magnetic_order": "none"}, "notes_on_the_results": {"notes": ["By Löwdin's projections, Ru's d orbitals hold 7.29 electrons, and dxy + dx²−y² − (dxz + dyz)/2 − dz² is +0.14, with z along the axis of Vzz. These counts move charge from anions to cations, so they compare only between sites with like neighbours, and to about 0.03 electron. A positive imbalance makes Vzz more positive, but uneven p orbitals, which aren't counted, often outweigh it."]}, "run_times": {"this_property": ["r²SCAN single point with electric field gradients, 2 runs (9 atoms): 11 s (11×11×11 k-mesh) and 19 s (15×15×15 k-mesh) on 4 vCPUs (AMD EPYC).", "r²SCAN single point (9 atoms, 9×9×9 k-mesh): 10 s on 4 vCPUs (AMD EPYC).", "Together these used 2.7 vCPU-minutes."]}}